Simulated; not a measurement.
{"formula": "Ba2EuNpO6", "space_group": "P2_1/c", "property": "band gap", "method": {"name": "HSE06, without phonons or spin–orbit coupling", "program": "dft", "known_error": "We have no test on such magnets, and in our tests on four magnetic dioxides of actinides HSE06 missed the measured gap by 0.3 eV on average."}, "notes": ["HSE06 with spin–orbit coupling isn't set up here for magnets.", "Spin–orbit coupling, which is left out, splits a partly filled f shell, and may change this gap markedly.", "The remaining notes are on the crystal's structure and ground state.", "r²SCAN can make the volume of a compound of divalent Eu 5% too small. It also binds trivalent Eu too weakly, by about 0.6 eV for each Eu atom beyond its usual error, in our test against measurement.", "A partly filled 5f shell has several states in r²SCAN, and a calculation can end in one that is up to 0.1 eV per atom above the lowest, with another gap and another ranking of the magnetic orders.", "The ground state's moments on neptunium are the spins alone, without the orbital moments that spin–orbit coupling brings. The real moments on neptunium, and their order, may be quite different, or they may vanish.", "r²SCAN can give a metal moments that are too large, or that the real one lacks, and can choose the wrong order."], "caution": "The crystal's structure or ground state is in some doubt; see the notes after the results.", "structure": {"cell": {"a": 6.211, "b": 6.197, "c": 10.706, "beta": 125.12}, "sites": [["Ba", "4e", 0.2562, 0.0234, 0.7504], ["Eu", "2a", 0, 0, 0], ["Np", "2d", 0.5, 0, 0.5], ["O", "4e", 0.1873, 0.0154, 0.2637], ["O", "4e", 0.2771, 0.7068, 0.0398], ["O", "4e", 0.3384, 0.2343, 0.0417]], "relaxed_in": "r²SCAN", "starting_structure": "a guess, made by putting other elements into another crystal's structure, and relaxing or resizing it with learned potentials"}, "values": {"band_gap_eV": 1.36, "gap_type": "direct", "valence_top_at": "Γ", "conduction_bottom_at": "Γ", "least_direct_gap_eV": 1.36, "band_gap_with_spin_orbit_eV": null}, "ground_state": {"method": "r²SCAN", "program": "dft", "energy_above_hull_meV_per_atom": 0, "band_gap_eV": null, "band_gap_with_spin_orbit_eV": null, "magnetic_order": "ferromagnetic", "kind_of_order_is_decided_in_this_method": false}, "notes_on_the_results": {"notes": ["Both edges belong to the majority spin.", "HSE06 was started in more than one way, since it can stay in whichever state of an open shell it begins with.", "The run that is given began from a filling of the orbitals that a search in PBEsol+U had found, with a U on the d or f orbitals in its semilocal first stage alone.", "It ends 1.7 meV per atom below the state that HSE06 reaches from r²SCAN's moments alone, on the same structure.", "The structure was relaxed as a metal's, since r²SCAN leaves it no gap.", "The remaining notes are on the crystal's structure and ground state.", "Its Eu has a moment of about 6 μB, which marks it as trivalent, or nearly so. The real trivalent ion has no moment in its ground state, since its orbital moment, which is left out here, cancels its spin. r²SCAN also puts its one empty majority-spin 4f level at or just above the Fermi level, which closes any real gap or makes it far too narrow.", "r²SCAN puts europium's filled 4f states too high, which often closes a gap, and then makes its magnetic order unreliable. In that functional the crystal's electrons nearly fill whole bands, so the real one may well be a semiconductor. r²SCAN puts the filled 5f levels of neptunium too high and the empty ones too low, which can close a gap, and then makes its magnetic order unreliable. Such salts are usually insulators, so the real crystal may well have a gap."]}, "run_times": {"this_property": ["HSE06 single point with band energies (20 atoms, 48 k-points, bands at 8 k-points, spin-polarised): 1.8 h on 16 vCPUs (Intel Xeon).", "HSE06 single point with band energies (20 atoms, 48 k-points, bands at 8 k-points, spin-polarised): 59 min on 32 vCPUs (Intel Xeon).", "PBEsol+U single point, 2 runs (20 atoms, 8 k-points, spin-polarised): 2.1 to 3.2 min each on 4 vCPUs (Intel Xeon).", "PBEsol+U search for the lowest filling of the orbitals (20 atoms, 8 k-points, spin-polarised, light settings): 3.8 min on 4 vCPUs (Intel Xeon).", "Together these used 61 vCPU-hours."]}}